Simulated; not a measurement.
{"formula": "Hf8FeCo2", "space_group": "C2/m", "property": "orbital make-up of the electronic states", "method": {"name": "r²SCAN, with Löwdin's projections of the states", "program": "our DFT code", "known_error": "In our tests on 61 crystals, our DFT code and VASP agreed within 0.05 eV on a centre and 1 point on a share nine times in ten, but another choice of orbitals often changes a share by 10 to 60% of itself, and typically moves a centre by 0.1 eV, or by 0.3 for an early metal's d and 0.7 for a metal's p."}, "notes": ["Our DFT code projects the states on free atoms' orbitals, made orthogonal by Löwdin's method, and our own script averages over energy, so counts and shares are approximate.", "A shell's centre is the mean energy of the middle 80% of its filled states, over all its element's atoms, and its marks are the means around their 10% and 90% points. Its count includes its share of the bonds, so a formally empty shell has one too.", "Energies are from the Fermi level, and states are counted down to −12 eV, or −17 for Hf 5d. A shell may have gaps between its marks, so its centre is a mean and needn't be a level. Weight in a distant band can pull a mark far out, and the centre too.", "Densities of states are of both spins, and are converged to about 5%, except beside narrow peaks and in dips. Those at the Fermi level are averaged over about 0.1 eV, so beside a steep edge they take in its tail.", "The rest of the states lies in shells that aren't named, such as most elements' outer s, or in no orbital, as between the atoms. Most metals' empty p shells aren't projected on, so their neighbours' counts and shares take in part of that weight.", "These states are calculated without spin–orbit coupling, which would split Hf 5d.", "The remaining notes are on the crystal's structure and ground state.", "r²SCAN puts the magnetic metals Cr, Fe and Co too low in energy beside many of their compounds, so one that has been made can seem unstable, most of all where that element is among its competing phases.", "r²SCAN can give a metal moments that are too large, or that the real one lacks, and can choose the wrong order."], "structure": {"cell": {"a": 15.259, "b": 4.575, "c": 6.02, "beta": 100.58}, "sites": [["Hf", "4i", 0.0889, 0, 0.4441], ["Hf", "4i", 0.1676, 0, 0.9643], ["Hf", "4i", 0.3056, 0, 0.6752], ["Hf", "4i", 0.4651, 0, 0.2433], ["Fe", "2a", 0, 0, 0], ["Co", "4i", 0.2956, 0, 0.2683]], "relaxed_in": "r²SCAN", "starting_structure": "a calculated one from the Alexandria database"}, "values": {"filled_shells": {"Hf 5d": {"electrons_per_atom": 3.1, "centre_eV": -2.0, "lower_mark_eV": -3.8, "upper_mark_eV": -0.4}, "Fe 3d": {"electrons_per_atom": 6.9, "centre_eV": -1.76, "lower_mark_eV": -2.9, "upper_mark_eV": -0.8}, "Co 3d": {"electrons_per_atom": 7.9, "centre_eV": -1.93, "lower_mark_eV": -3.0, "upper_mark_eV": -0.9}}, "states_at_the_fermi_level_per_eV_per_atom": 0.61, "mean_states_per_eV_per_atom_in_ranges_from_the_fermi_level": {"−1.5 to 0 eV": 1.01, "−0.3 to 0 eV": 0.82, "0 to 0.3 eV": 0.52, "0 to 1.5 eV": 0.91}, "shares_at_the_fermi_level_percent": {"Hf 5d": 64, "Co 3d": 14, "Fe 3d": 6, "the rest": 16}, "states_at_the_fermi_level_per_eV_per_atom_of_its_element": {"Hf 5d": 0.53, "Fe 3d": 0.43, "Co 3d": 0.45}}, "ground_state": {"method": "r²SCAN", "program": "our DFT code", "energy_above_hull_meV_per_atom": 107, "magnetic_order": "antiferromagnetic"}, "notes_on_the_results": {"notes": ["Within 1.5 eV of the Fermi level the density of states, per eV and atom and averaged over about 0.1 eV, is highest (1.55) at the lower end of that range. Within 1.5 eV of the Fermi level it is lowest (0.52) at +0.25 eV."]}, "run_times": {"this_property": ["Our DFT code, r²SCAN single point with density of states (22 atoms, 5×5×5 k-mesh, 810-point k-mesh for the density of states, spin-polarised): 12 min on 16 vCPUs (Intel Xeon)."]}}